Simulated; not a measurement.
{"formula": "Hf3Ni4P4", "space_group": "Immm", "property": "electric field gradients and quadrupole couplings", "method": {"name": "r²SCAN", "program": "our DFT code", "known_error": "In our tests on 74 crystals, 83 quadrupole couplings of various elements lay typically 10% from the measured ones, and within 25% four times in five, though small ones can be far off."}, "notes": ["The gradients are for atoms at rest. Vzz is the tensor's principal value of largest size. A coupling is the size of eQVzz/h, for the isotope's tabulated quadrupole moment Q (Stone, IAEA, INDC(NDS)-0833, 2021). A site's number counts its element's sites in the structure's order.", "Spin–orbit coupling is left out, which can move the gradients at and beside Hf. In our tests it moved some heavy elements' by next to nothing, and Bi's in Bi₂Se₃ by over half.", "The gradient at Ni is less sure than the known error says. In our repeats of gradients over 0.3 × 10²¹ V/m² that passed our other checks, our DFT code's and VASP's sizes differed by over a quarter at 17 of 48 sites of Ni and 12 of 44 of Ir, against 4% of all others."], "caution": "Some of these results are doubtful; see the notes after them.", "values": {"sites": {"Hf1": {"Vzz_1e21_V_per_m2": 4.49, "asymmetry": 0.88, "Vzz_axis": "along b", "isotope": "177Hf", "quadrupole_coupling_size_MHz": 366, "highest_NQR_line_MHz": 72.0}, "Hf2": {"Vzz_1e21_V_per_m2": -14.2, "asymmetry": 0.71, "Vzz_axis": "along c (towards a neighbouring Hf)", "isotope": "177Hf", "quadrupole_coupling_size_MHz": 1155, "highest_NQR_line_MHz": 234}, "Ni": {"Vzz_1e21_V_per_m2": 0.7, "asymmetry": 0.59, "isotope": "61Ni", "quadrupole_coupling_size_MHz": 2.74, "highest_NQR_line_MHz": 1.45}, "P1": {"Vzz_1e21_V_per_m2": -1.36, "asymmetry": 0.73}, "P2": {"Vzz_1e21_V_per_m2": 4.72, "asymmetry": 0.27}}}, "structure": {"cell": {"a": 3.598, "b": 6.72, "c": 12.271}, "sites": [["Hf", "2a", 0, 0, 0], ["Hf", "4j", 0.5, 0, 0.3805], ["Ni", "8l", 0, 0.3077, 0.3238], ["P", "4h", 0, 0.2158, 0.5], ["P", "4i", 0, 0, 0.2202]], "relaxed_in": "r²SCAN", "starting_structure": "a calculated one from the Alexandria database"}, "ground_state": {"method": "r²SCAN", "program": "our DFT code", "energy_above_hull_meV_per_atom": 86, "magnetic_order": "none"}, "notes_on_the_results": {"notes": ["At Ni, P1 and P2, a coarser mesh of k-points may change the gradient by up to a quarter, or by 0.04 × 10²¹ V/m² where it is small.", "Where the asymmetry is near 1, Vzz's sign and axis say little."]}, "run_times": {"this_property": ["Our DFT code, r²SCAN single point with electric field gradients (11 atoms, 1,296 k-points): 19 s on 16 vCPUs (Intel Xeon).", "Our DFT code, r²SCAN single point with electric field gradients (11 atoms, 648 k-points): 74 s on 4 vCPUs (Intel Xeon).", "Together these used 10 vCPU-minutes."]}}